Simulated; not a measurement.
{"formula": "Zr4VFe5", "space_group": "P4/mmm", "property": "orbital make-up of the electronic states", "method": {"name": "r²SCAN, with Löwdin's projections of the states", "program": "our DFT code", "known_error": "In our tests on 61 crystals, our DFT code and VASP agreed within 0.05 eV on a centre and 1 point on a share nine times in ten, but another choice of orbitals often changes a share by 10 to 60% of itself, and typically moves a centre by 0.1 eV, or by 0.3 for an early metal's d and 0.7 for a metal's p."}, "notes": ["Our DFT code projects the states on free atoms' orbitals, made orthogonal by Löwdin's method, and our own script averages over energy, so counts and shares are approximate.", "A shell's centre is the mean energy of the middle 80% of its filled states, over all its element's atoms, and its marks are the means around their 10% and 90% points. Its count includes its share of the bonds, so a formally empty shell has one too.", "Energies are from the Fermi level, and states are counted down to −12 eV, or −17 for Zr 4d and V 3d. A shell may have gaps between its marks, so its centre is a mean and needn't be a level. Weight in a distant band can pull a mark far out, and the centre too.", "Densities of states are of both spins, and are converged to about 5%, except beside narrow peaks and in dips. Those at the Fermi level are averaged over about 0.1 eV, so beside a steep edge they take in its tail.", "The rest of the states lies in shells that aren't named, such as most elements' outer s, or in no orbital, as between the atoms. Most metals' empty p shells aren't projected on, so their neighbours' counts and shares take in part of that weight.", "The remaining notes are on the crystal's structure and ground state.", "r²SCAN puts the magnetic metals Cr, Fe and Co too low in energy beside many of their compounds, so one that has been made can seem unstable, most of all where that element is among its competing phases.", "r²SCAN can give a metal moments that are too large, or that the real one lacks, and can choose the wrong order."], "caution": "The crystal's structure or ground state is in some doubt; see the notes after the results.", "structure": {"cell": {"a": 3.157, "c": 15.882}, "sites": [["Zr", "2g", 0, 0, 0.1974], ["Zr", "2g", 0, 0, 0.4], ["V", "1a", 0, 0, 0], ["Fe", "1d", 0.5, 0.5, 0.5], ["Fe", "2h", 0.5, 0.5, 0.0866], ["Fe", "2h", 0.5, 0.5, 0.2982]], "relaxed_in": "r²SCAN", "starting_structure": "a guess, made by putting other elements into a known structure and scaling its cell"}, "values": {"filled_shells": {"Zr 4d": {"electrons_per_atom": 3.2, "centre_eV": -2.09, "lower_mark_eV": -3.8, "upper_mark_eV": -0.6}, "V 3d": {"electrons_per_atom": 3.9, "centre_eV": -2.11, "lower_mark_eV": -3.8, "upper_mark_eV": -0.7}, "Fe 3d": {"electrons_per_atom": 6.8, "centre_eV": -2.03, "lower_mark_eV": -3.6, "upper_mark_eV": -0.5}}, "states_at_the_fermi_level_per_eV_per_atom": 0.57, "mean_states_per_eV_per_atom_in_ranges_from_the_fermi_level": {"−1.5 to 0 eV": 1.28, "−0.3 to 0 eV": 0.79, "0 to 0.3 eV": 0.56, "0 to 1.5 eV": 0.91}, "shares_at_the_fermi_level_percent": {"Fe 3d": 50, "Zr 4d": 26, "V 3d": 7, "the rest": 17}, "states_at_the_fermi_level_per_eV_per_atom_of_its_element": {"Zr 4d": 0.37, "V 3d": 0.38, "Fe 3d": 0.57}}, "ground_state": {"method": "r²SCAN", "program": "our DFT code", "energy_above_hull_meV_per_atom": 140, "magnetic_order": "ferrimagnetic", "kind_of_order_is_decided_in_this_method": false}, "notes_on_the_results": {"notes": ["Within 1.5 eV of the Fermi level the density of states, per eV and atom and averaged over about 0.1 eV, is highest (1.65) at −1.05 eV. Within 1.5 eV of the Fermi level it is lowest (0.53) at +0.10 eV.", "The remaining notes are on the crystal's structure and ground state.", "The magnetic order is undecided, since the lowest states are too close to rank with confidence."]}, "run_times": {"this_property": ["Our DFT code, r²SCAN single point with density of states (10 atoms, 363 k-points, 2,205-point k-mesh for the density of states, spin-polarised): 45 s on 16 vCPUs (AMD EPYC)."]}}